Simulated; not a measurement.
{"formula": "Na2Li(NH2)3", "space_group": "P4_2/m", "property": "point defect", "of": {"defect": "interstitial Li"}, "method": {"name": "HSE06 supercell at one k-point, with the atoms held where r²SCAN left them after a search in PBEsol, and corrected for its size", "program": "VASP 6.6.1, with our DFT code for the band gap and the permittivities, and pydefect 0.10.1 for the correction"}, "notes": ["Charges from +1 to −1 were calculated, in a supercell of 96 atoms whose images lie 8.8 Å apart. There, at one mean-value k-point, away from Γ, VASP relaxed six defect structures with PBEsol, and then, with r²SCAN, the best at each charge that the defect held. A relaxation stops, often at its first step in the second functional, once it is predicted to gain under 4 meV more in the first or 8 meV in the second, and that gain is counted. One that runs out of steps may have up to 50 meV left. The size correction (after Kumagai and Oba) uses a static permittivity of 14.7 to 16.1 by axis.", "Only its likeliest places were calculated, so a lower one may have been missed. Only the nearest neighbours are listed, so longer bonds may be left out.", "The remaining notes are on the crystal's structure and ground state.", "The gap in r²SCAN is typically 20 to 30% too narrow, by our tests."], "caution": "Some of these results are doubtful; see the notes after them.", "structure": {"cell": {"a": 6.2, "c": 10.866}, "sites": [["Na", "2a", 0, 0, 0], ["Na", "2f", 0.5, 0.5, 0.25], ["Na", "4i", 0, 0.5, 0.1425], ["Li", "4j", 0.3578, 0.3473, 0], ["N", "4j", 0.2742, 0.6607, 0], ["N", "8k", 0.2015, 0.7236, 0.3389], ["H", "8k", 0.0557, 0.6554, 0.3586], ["H", "8k", 0.1652, 0.1627, 0.2266], ["H", "8k", 0.2432, 0.3082, 0.4263]], "relaxed_in": "r²SCAN", "starting_structure": "a calculated one from the Materials Project"}, "values": {"host_band_gap_eV": 3.99, "stable_charges": [1, 0], "transition_levels": [{"charges": "+1/0", "above_valence_band_eV": 3.96, "below_conduction_band_eV": 0.03, "kind": "shallow donor"}]}, "ground_state": {"method": "r²SCAN", "program": "our DFT code", "energy_above_hull_meV_per_atom": 0, "magnetic_order": "none"}, "notes_on_the_results": {"notes": ["VASP then ran HSE06 on two of the defect's structures and on the perfect cell, with the atoms held. Those are the states that were stable in r²SCAN or might become so, and the hybrid hasn't tested any other charge. The valence-band top is the perfect cell's highest level, moved by r²SCAN's step from its k-point to the true top, and the gap of 4.0 eV is HSE06's by our DFT code.", "As the Fermi level rises through the gap, the defect's charge goes from +1 to 0. (+1/0) is shallow: no deeper state of its electron was found, and a hydrogen-like model with a calculated band mass of 0.47 free-electron masses binds it by roughly 0.026 eV. No negative state was found to be stable in the gap.", "Counting from the valence-band top, the study from r²SCAN's energies, in the same gap, has (+1/0) shallow, about 0.026 eV from the conduction-band bottom by a hydrogen-like model.", "At a charge of +1, it has 4 N at 2.02 to 2.10 Å, 1 Li at 2.04 Å and 2 Na at 2.40 Å.", "In HSE06 some of the charge is in a band at a charge of 0, so that state is left out.", "These further numbers aren't settled. A state at a charge of 0 isn't counted, since some of the charge is in a band. If it is counted, then by HSE06's own states, at +1 and 0, (+1/0) lies 0.25 eV inside the conduction band. The energy of so spread an electron depends on the cell. At its one k-point, the perfect crystal's lowest empty level lies 0.55 eV above the conduction-band bottom, and the electron gains up to 0.16 eV by exchange with itself.", "A shallow level's depth isn't the hybrid's own, since the model takes its mass and permittivity from the study in r²SCAN. HSE06 often makes so wide a gap too narrow, by a few tenths of an eV or, in the widest, by over 2 eV, so levels may lie further from one edge or both than is given, and one just inside the true gap may be missed."], "on_the_method": {"known_error": "This sort of defect wasn't checked systematically, but donors' levels deeper than 0.1 eV were 0.3 eV from measured ones on average, and anion vacancies' 0.5 eV."}}, "run_times": {"this_property": ["Our DFT code, r²SCAN single point (48 atoms, 36 k-points): 14 s on 4 vCPUs (Intel Xeon).", "Our DFT code, HSE06 single point with band energies (48 atoms, 18 k-points, bands at 1 k-point): 89 s on 16 vCPUs (Intel Xeon).", "Our DFT code, r²SCAN single point with band energies (48 atoms, 75 k-points, bands at 4 k-points): 7 s on 16 vCPUs (Intel Xeon).", "Our DFT code, r²SCAN DFPT Γ-point phonons, permittivity and Born charges with their ground state (48 atoms, 36 k-points, further k-points of its own for the field's response): 76 s on 16 vCPUs (AMD EPYC).", "pydefect, finite-size charge corrections, 7 runs: 2 to 3 s each on 4 vCPUs, summing to 15 s.", "Its runs, timed or not, include those on the perfect crystal, and the semilocal search for the defect's structures."]}}